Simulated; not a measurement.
{"formula": "Na5Br4Cl", "space_group": "Immm", "property": "Bader charges", "method": {"name": "r²SCAN+rVV10, with Bader's analysis of the density", "program": "our DFT code", "known_error": "In our tests on over 100 crystals, our DFT code's and VASP's mean charges of an element differed by 0.01 e in the median, and by about 0.3 e at most, in perchlorates, where our DFT code's match a calculation with all the electrons."}, "notes": ["A Bader charge is not an oxidation state: in a salt it's usually smaller, and in an alloy it also counts how the atoms share the space.", "Our own script averages the atoms' charges, and gives any maximum of the density on a bond between two like atoms of a non-metal or metalloid to those atoms.", "The remaining notes are on the crystal's structure and ground state.", "The gap of a halide in r²SCAN+rVV10 is typically 25 to 35% too narrow, by our tests."], "values": {"mean_charges_e": {"Na": 0.87, "Br": -0.87, "Cl": -0.89}, "mean_basin_volumes_Å3": {"Na": 9.4, "Br": 41.2, "Cl": 36.5}}, "structure": {"cell": {"a": 4.122, "b": 5.841, "c": 20.634}, "sites": [["Na", "2a", 0, 0, 0], ["Na", "4i", 0, 0, 0.2013], ["Na", "4i", 0, 0, 0.4061], ["Br", "4j", 0.5, 0, 0.0991], ["Br", "4j", 0.5, 0, 0.3025], ["Cl", "2d", 0.5, 0, 0.5]], "relaxed_in": "r²SCAN+rVV10", "starting_structure": "a calculated one from the Alexandria database"}, "ground_state": {"method": "r²SCAN+rVV10", "program": "our DFT code", "energy_above_hull_meV_per_atom": 5, "magnetic_order": "none"}, "run_times": {"this_property": ["Our DFT code, r²SCAN+rVV10 single point with Bader charges (10 atoms, 160 k-points): 23 s on 4 vCPUs (Intel Xeon)."]}}